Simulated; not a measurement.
{"formula": "Sc2SeS", "space_group": "R-3m", "property": "Bader charges", "method": {"name": "r²SCAN, with Bader's analysis of the density", "program": "our DFT code", "known_error": "In our tests on over 100 crystals, our DFT code's and VASP's mean charges of an element differed by 0.01 e in the median, and by about 0.3 e at most, in perchlorates, where our DFT code's match a calculation with all the electrons."}, "notes": ["A Bader charge is not an oxidation state: in a salt it's usually smaller, and in an alloy it also counts how the atoms share the space.", "Our own script averages the atoms' charges, and gives any maximum of the density on a bond between two like atoms of a non-metal or metalloid to those atoms.", "Electrons between the atoms, as in an electride, count as an atom's unless the density has a maximum there."], "caution": "The crystal's structure or ground state is in some doubt; see the notes after the results.", "values": {"mean_charges_e": {"Sc": 1.6, "Se": -1.45, "S": -1.75}, "mean_basin_volumes_Å3": {"Sc": 11.1, "Se": 29.0, "S": 24.9}}, "structure": {"cell": {"a": 3.764, "c": 18.597}, "sites": [["Sc", "6c", 0, 0, 0.2398], ["Se", "3a", 0, 0, 0], ["S", "3b", 0, 0, 0.5]], "relaxed_in": "r²SCAN", "starting_structure": "a calculated one from the Alexandria database"}, "ground_state": {"method": "r²SCAN", "program": "our DFT code", "energy_above_hull_meV_per_atom": 41, "magnetic_order": "none"}, "notes_on_the_results": {"notes": ["The remaining notes are on the crystal's structure and ground state.", "The crystal lies 41 meV per atom above another structure of this formula, one built by analogy with a form of Sc₂CSe, in space group P6_3/mmc."]}, "run_times": {"this_property": ["Our DFT code, r²SCAN single point with Bader charges (4 atoms, 2,916 k-points): 16 s on 4 vCPUs (AMD EPYC)."]}}